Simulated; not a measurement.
{"formula": "BP", "space_group": "P6_3mc", "property": "Bader charges", "method": {"name": "r²SCAN, with Bader's analysis of the density", "program": "our DFT code", "known_error": "In our tests on over 100 crystals, our DFT code's and VASP's mean charges of an element differed by 0.01 e in the median, and by about 0.3 e at most, in perchlorates, where our DFT code's match a calculation with all the electrons."}, "notes": ["A Bader charge is not an oxidation state: in a salt it's usually smaller, and in an alloy it also counts how the atoms share the space.", "Our own script averages the atoms' charges, and gives any maximum of the density on a bond between two like atoms of a non-metal or metalloid to those atoms.", "The remaining notes are on the crystal's structure and ground state.", "A real form can lie above another if it is made at high pressure or temperature. DFT can also misrank two forms, as r²SCAN puts rutile above anatase, and hcp Co above bcc.", "The gap in r²SCAN is typically 20 to 30% too narrow, by our tests."], "structure": {"cell": {"a": 3.191, "c": 5.295}, "sites": [["B", "2b", "1/3", "2/3", 0], ["P", "2b", "1/3", "2/3", 0.3742]], "relaxed_in": "r²SCAN", "starting_structure": "a calculated one from the Materials Project"}, "values": {"mean_charges_e": {"B": 0.63, "P": -0.63}, "mean_basin_volumes_Å3": {"B": 6.5, "P": 16.9}}, "ground_state": {"method": "r²SCAN", "program": "our DFT code", "energy_above_hull_meV_per_atom": 14, "magnetic_order": "none"}, "notes_on_the_results": {"notes": ["The remaining notes are on the crystal's structure and ground state.", "The crystal lies 14 meV per atom above another structure of this formula, a measured one (COD 1541726) in space group F-43m."]}, "run_times": {"this_property": ["Our DFT code, r²SCAN single point with Bader charges (4 atoms, 1,008 k-points): 6 s on 4 vCPUs (AMD EPYC)."]}}